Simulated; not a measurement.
{"formula": "NpRu2Si2", "space_group": "I4/mmm", "property": "relaxed structure and formation energy", "method": {"name": "r²SCAN", "program": "dft", "known_error": "On compounds of Pa to Cm in our tests, with or without rVV10, it missed over 50 measured formation enthalpies by 0.07 to 0.08 eV per atom and 147 volumes by 2.2% on average."}, "notes": ["A learned potential took the relaxation's first steps, and DFT finished it. No distortion of lower symmetry was looked for, except any that an order of spins or orbitals brings, so the crystal may be unstable against one.", "The values with spin–orbit coupling rest on a further run, with no atom moved and the spins started along c. All the others leave it out. With Pa to Cm we haven't tested the coupling's effect on the formation energy, which can differ much between functionals.", "The hull is built from a list of measured and predicted phases of these elements, in the same method. Most of those were relaxed by a learned potential and then loosely by DFT, which in a few left the potential's cell as it was.", "In our tests the cohesive energies of 22 transition metals missed by 0.4 eV per atom on average, and a compound carries its elements' errors in proportion.", "In our tests the cohesive energies of Th to Cm missed by up to 1 eV per atom.", "The states at the Fermi level are averaged over about 0.1 eV.", "The formation energy is relative to α-Np, hcp Ru and diamond Si.", "Our list of phases has no other structure of this formula, so none was compared.", "A partly filled 5f shell has several states in r²SCAN, and a calculation can end in one that is up to 0.1 eV per atom above the lowest, with another gap and another ranking of the magnetic orders. In our tests, r²SCAN's volumes for metals with moments on uranium, plutonium or americium ran from 6% too small to 15% too large.", "The moments on neptunium are the spins alone, without the orbital moment, which opposes the spin and is usually as large or larger. The real moments on neptunium, and their order, may be quite different, and in many such metals they vanish.", "Neptunium has no stable isotope, so this crystal is radioactive.", "DFT can miss strong correlation in the 5f bands of neptunium, so the real states at the Fermi level may be quite different.", "r²SCAN can give a metal moments that are too large, or that the real one lacks, and can choose the wrong order."], "values": {"formation_energy_eV_per_atom": -0.863, "energy_above_hull_meV_per_atom": 0, "cohesive_energy_eV_per_atom": 6.12, "band_gap_eV": 0.0, "states_at_fermi_level_per_eV_per_atom": 0.5, "unenhanced_sommerfeld_coefficient_mJ_per_K2_per_mol_of_atoms": 1.18, "density_g_per_cm3": 9.78, "volume_Å3_per_atom": 16.82, "magnetic_order": "antiferromagnetic", "kind_of_order_is_decided_in_this_method": true, "net_moment_μB_per_formula_unit": 0.0, "formation_energy_with_spin_orbit_eV_per_atom": -0.846, "band_gap_with_spin_orbit_eV": 0.0, "states_at_fermi_level_with_spin_orbit_per_eV_per_atom": 0.51, "dimensions_of_bonding": 3, "is_polar": false, "nearest_neighbours_Å": {"Ru–Si": 2.38, "Np–Ru": 3.19}, "neighbours": {"Np": "8 Ru at 3.19 Å and 8 Si at 3.22 Å [2 more Si at 3.53 Å]", "Ru": "4 Si at 2.38 Å, 4 Ru at 2.96 Å and 4 Np at 3.19 Å", "Si": "4 Ru at 2.38 Å, 1 Si at 2.55 Å and 4 Np at 3.22 Å [1 more Np at 3.53 Å]"}, "lowest_mixture_of_other_formulas": [{"formula": "NpRuSi", "space_group": "Pnma", "share_of_atoms": 0.6, "formation_energy_eV_per_atom": -0.736, "structure_is_by_analogy": true}, {"formula": "RuSi", "space_group": "P2_13", "share_of_atoms": 0.4, "formation_energy_eV_per_atom": -0.66, "structure_is_from": "the Materials Project"}], "energy_above_that_mixture_meV_per_atom": -158}, "measured": ["Measured at an unlisted temperature: a = 4.136 Å and c = 9.545 Å (Bogé et al., Journal of Nuclear Materials 166, 77, 1989; COD 1537835). The relaxed volume is 3.0% larger. In the measured cell, the relaxed fractional coordinates put every atom within 0.11 Å of its measured place.", "The measured magnetic order of its Np atoms is antiferromagnetic, in an incommensurate modulation along c, by neutron diffraction, on a single crystal, at low temperature (Bonnisseau et al., Le Journal de Physique Colloques, 1988).", "The measured Néel temperature of its Np atoms is 27.5 K, by Mössbauer spectroscopy and neutron diffraction, on powders and a single crystal (Bonnisseau et al., Le Journal de Physique Colloques, 1988).", "The measured direction of the moments of its Np atoms is along c, below 27.5 K, by neutron diffraction, on a single crystal (Bonnisseau et al., Le Journal de Physique Colloques, 1988).", "A real order can be non-collinear, or repeat over a longer distance than any of the few arrangements that are calculated.", "Measured: volume 16.33 Å³/atom (diffraction)."], "structure": {"cell": {"a": 4.18, "c": 9.624}, "sites": [["Np", "2a", 0, 0, 0], ["Ru", "4d", 0, 0.5, 0.25], ["Si", "4e", 0, 0, 0.3673]], "relaxed_in": "r²SCAN", "before_relaxation": {"source": "a measured one from the Crystallography Open Database", "space_group": "I4/mmm", "cell": {"a": 4.136, "c": 9.545}, "sites": [["Np", "2a", 0, 0, 0], ["Ru", "4d", 0, 0.5, 0.25], ["Si", "4e", 0, 0, 0.378]]}}, "notes_on_the_results": {"notes": ["The relaxed crystal is itself among the listed phases, one from the Materials Project, and the Materials Project or the COD lists a sample in its space group."]}, "run_times": {"relaxation_and_ground_state": ["r²SCAN single point, 5 runs (spin-polarised): from 10 s (5 atoms, 128 k-points) to 66 s (10 atoms, 256 k-points, light settings) on 4 vCPUs, summing to 2.8 min.", "r²SCAN single point, 2 runs (10 atoms, spin-polarised): 12 s (256 k-points, light settings) and 46 s (576 k-points) on 16 vCPUs (AMD EPYC).", "r²SCAN relaxation (5 atoms, 512 k-points, spin-polarised, 7 steps): 64 s on 4 vCPUs (AMD EPYC).", "r²SCAN relaxation (10 atoms, 576 k-points, spin-polarised, 5 steps): 1.7 min on 16 vCPUs (AMD EPYC).", "r²SCAN single point with band energies (10 atoms, 576 k-points, bands at 240 k-points, spin-polarised): 37 s on 16 vCPUs (AMD EPYC).", "r²SCAN single point with density of states (10 atoms, 5×5×5 k-mesh, 10×10×10 k-mesh for the density of states, spin-polarised): 26 s on 16 vCPUs (AMD EPYC).", "r²SCAN+SOC single point with density of states (10 atoms, 5×5×5 k-mesh, 10×10×10 k-mesh for the density of states): 2.8 min on 16 vCPUs (AMD EPYC).", "Together these used 2.0 vCPU-hours."]}}